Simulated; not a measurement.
{"formula": "BaSn2P2", "space_group": "R-3m", "property": "electric field gradients and quadrupole couplings", "method": {"name": "r²SCAN+rVV10", "program": "dft", "known_error": "In our tests on 74 crystals, 83 quadrupole couplings of various elements lay typically 10% from the measured ones, and within 25% four times in five, though small ones can be far off."}, "notes": ["The gradients are for atoms at rest. Vzz is the tensor's principal value of largest size. A coupling is the size of eQVzz/h, for the isotope's tabulated quadrupole moment Q (Stone, IAEA, INDC(NDS)-0833, 2021).", "Spin–orbit coupling is left out, which can move the gradients at and beside Sn. In our tests it moved some heavy elements' by next to nothing, and Bi's in Bi₂Se₃ by over half."], "caution": "Some of these results are doubtful; see the notes after them.", "structure": {"cell": {"a": 4.172, "c": 27.227}, "sites": [["Ba", "3a", 0, 0, 0], ["Sn", "6c", 0, 0, 0.209], ["P", "6c", 0, 0, 0.4107]], "relaxed_in": "r²SCAN+rVV10", "starting_structure": "a calculated one from the Alexandria database"}, "values": {"sites": {"Ba": {"Vzz_1e21_V_per_m2": -4.1, "asymmetry": 0.0, "Vzz_axis": "along c", "isotope": "137Ba", "quadrupole_coupling_size_MHz": 23.4, "highest_NQR_line_MHz": 11.7}, "Sn": {"Vzz_1e21_V_per_m2": -7.71, "asymmetry": 0.0}, "P": {"Vzz_1e21_V_per_m2": -3.52, "asymmetry": 0.0}}}, "ground_state": {"method": "r²SCAN+rVV10", "program": "dft", "energy_above_hull_meV_per_atom": 6, "magnetic_order": "none"}, "notes_on_the_results": {"notes": ["At Sn and P, a coarser mesh of k-points may change the gradient by up to a quarter, or by 0.04 × 10²¹ V/m² where it is small.", "The remaining notes are on the crystal's structure and ground state.", "An estimate puts this formula's other structure higher. It rests on a stored DFT result in the DFT code's r²SCAN, shifted by a fit to the scale of the DFT code's r²SCAN+rVV10. Only the shift depends on a structure that a learned potential relaxed.", "The ground state's bands, in r²SCAN+rVV10, touch or overlap only slightly, and that functional can close a real gap."]}, "run_times": {"this_property": ["r²SCAN+rVV10 single point with electric field gradients (5 atoms, 3,267 k-points): 9 s on 16 vCPUs (AMD EPYC).", "r²SCAN+rVV10 single point with electric field gradients (5 atoms, 1,350 k-points): 17 s on 4 vCPUs (AMD EPYC).", "Together these used 3.5 vCPU-minutes."]}}